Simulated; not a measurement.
{"formula": "CaNiSc4O8", "space_group": "R3m", "property": "Bader charges", "method": {"name": "r²SCAN+U (U = 2.4 eV on Ni), with Bader's analysis of the density", "program": "our DFT code", "known_error": "In our tests on over 100 crystals, our DFT code's and VASP's mean charges of an element differed by 0.01 e in the median, and by about 0.3 e at most, in perchlorates, where our DFT code's match a calculation with all the electrons."}, "notes": ["Sites are numbered by element in the order of the structure's list, and are given only where an element's atoms differ by 0.05 e or more.", "A Bader charge is not an oxidation state: in a salt it's usually smaller, and in an alloy it also counts how the atoms share the space.", "Our own script averages the atoms' charges, and gives any maximum of the density on a bond between two like atoms of a non-metal or metalloid to those atoms.", "The remaining notes are on the crystal's structure and ground state.", "In our tests on oxides of divalent Mn or Ni, the gap in r²SCAN with a U was mostly too narrow, by up to 1.8 eV.", "r²SCAN+U can choose the wrong magnetic order, or give one to a crystal that really has none."], "structure": {"cell": {"a": 6.331, "c": 15.156}, "sites": [["Ca", "3a", 0, 0, 0], ["Ni", "3a", 0, 0, 0.3758], ["Sc", "3a", 0, 0, 0.7541], ["Sc", "9b", 0.1633, 0.8367, 0.2119], ["O", "3a", 0, 0, 0.1429], ["O", "3a", 0, 0, 0.6202], ["O", "9b", 0.159, 0.841, 0.4647], ["O", "9b", 0.188, 0.812, 0.9546]], "relaxed_in": "r²SCAN+U (U = 2.4 eV on Ni)", "starting_structure": "a calculated one from the Alexandria database"}, "values": {"mean_charges_e": {"Ca": 1.56, "Ni": 1.3, "Sc": 2.08, "O": -1.4}, "charges_of_unlike_sites_e": {"O1": -1.4, "O2": -1.43, "O3": -1.4, "O4": -1.38}, "mean_basin_volumes_Å3": {"Ca": 12.8, "Ni": 9.5, "Sc": 8.9, "O": 14.7}}, "ground_state": {"method": "r²SCAN+U", "program": "our DFT code", "energy_above_hull_meV_per_atom": 83, "magnetic_order": "antiferromagnetic"}, "run_times": {"this_property": ["Our DFT code, r²SCAN+U single point with Bader charges (28 atoms, 108 k-points, spin-polarised): 33 s on 16 vCPUs (AMD EPYC)."]}}